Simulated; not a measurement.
{"formula": "KBa2AcF8", "space_group": "I-4m2", "property": "Bader charges", "method": {"name": "r²SCAN, with Bader's analysis of the density", "program": "our DFT code", "known_error": "In our tests on over 100 crystals, our DFT code's and VASP's mean charges of an element differed by 0.01 e in the median, and by about 0.3 e at most, in perchlorates, where our DFT code's match a calculation with all the electrons."}, "notes": ["A Bader charge is not an oxidation state: in a salt it's usually smaller, and in an alloy it also counts how the atoms share the space.", "Our own script averages the atoms' charges, and gives any maximum of the density on a bond between two like atoms of a non-metal or metalloid to those atoms.", "The values leave out spin–orbit coupling.", "The remaining notes are on the crystal's structure and ground state.", "The gap of a halide in r²SCAN is typically 25 to 35% too narrow, by our tests."], "structure": {"cell": {"a": 6.111, "c": 12.278}, "sites": [["K", "2a", 0, 0, 0], ["Ba", "2b", 0, 0, 0.5], ["Ba", "2c", 0, 0.5, 0.25], ["Ac", "2d", 0, 0.5, 0.75], ["F", "16j", 0.2348, 0.2555, 0.6324]], "relaxed_in": "r²SCAN", "starting_structure": "a calculated one from the Alexandria database"}, "values": {"mean_charges_e": {"K": 0.9, "Ba": 1.72, "Ac": 2.47, "F": -0.85}, "mean_basin_volumes_Å3": {"K": 19.1, "Ba": 24.1, "Ac": 21.6, "F": 16.5}}, "ground_state": {"method": "r²SCAN", "program": "our DFT code", "energy_above_hull_meV_per_atom": 9, "magnetic_order": "none"}, "notes_on_the_results": {"notes": ["The basins leave out 4% of the cell, where the density is under 0.001 electrons per bohr³."]}, "run_times": {"this_property": ["Our DFT code, r²SCAN single point with Bader charges (12 atoms, 200 k-points): 30 s on 4 vCPUs (Intel Xeon)."]}}